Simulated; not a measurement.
{"formula": "AmZrF6", "space_group": "Cmme", "property": "magnetic ground state among collinear orders", "method": {"name": "r²SCAN", "program": "dft", "known_error": "On compounds of Ce, Yb and the actinides in our tests, it told rightly whether a magnet has a net moment or is an antiferromagnet in 29 of 41, and gave moments to 30 of 43 that have no magnetic order."}, "notes": ["The moments are spins alone, and a site's is that within a sphere whose radius is about 0.4 of its atom's shortest bond.", "The values with spin–orbit coupling rest on a further run, with no atom moved and the spins started along c. All the others leave it out.", "Nearly all the compounds of Am from which the hull is built are copies of like elements' compounds, so a missing competing phase is likelier than usual.", "In our tests against measurement, r²SCAN bound trivalent americium too weakly, by about 0.8 eV for each Am atom, and tetravalent by 0.4. So it can make americium divalent where it really isn't.", "r²SCAN puts the filled 5f levels of americium too high and the empty ones too low, so the real gap may be much wider than r²SCAN's, as it was by 1.5 to 2 eV in our tests of three dioxides.", "The ground state's two gaps alone don't show whether spin–orbit coupling has inverted the bands.", "With spin–orbit coupling a gap in r²SCAN is usually too narrow, unless the bands are inverted, so it needn't be nearer the real one than the gap without."], "caution": "Some of these results are doubtful; see the notes after them.", "structure": {"cell": {"a": 7.557, "b": 11.092, "c": 5.362}, "sites": [["Am", "4g", 0, 0.25, 0.4513], ["Zr", "4a", 0.25, 0, 0], ["F", "8m", 0, 0.0735, 0.1564], ["F", "16o", 0.1895, 0.1281, 0.7413]], "relaxed_in": "r²SCAN", "starting_structure": "a guess, made by putting other elements into another crystal's structure, with its cell estimated from like compounds, by learned potentials and a fit to DFT's volumes"}, "values": {"magnetic_order": "ferromagnetic", "kind_of_order_is_decided_in_this_method": false, "net_moment_μB_per_formula_unit": 7.0, "magnetisation_T": 0.73, "site_moments_μB": {"Am": 6.32}, "with_spin_orbit": {"sizes_of_spin_moments_μB": {"Am": 6.13}, "net_spin_moment_μB_per_formula_unit": 6.87}, "without_it_on_the_same_k_points": {"sizes_of_spin_moments_μB": {"Am": 6.32}, "net_spin_moment_μB_per_formula_unit": 7.0}, "list_of_orders": [{"order": "parallel spins", "energy_meV_per_magnetic_atom": 0}, {"order": "spins opposed in none of the Am–Am pairs at 3.81 Å, all at 5.36 Å and all at 5.57 Å", "energy_meV_per_magnetic_atom": 0.8}, {"order": "spins opposed in none of the Am–Am pairs at 3.81 Å, all at 5.36 Å and none at 5.57 Å", "energy_meV_per_magnetic_atom": 0.9}, {"order": "spins opposed in none of the Am–Am pairs at 3.81 Å, none at 5.36 Å and all at 5.57 Å", "energy_meV_per_magnetic_atom": 1.0}, {"order": "spins opposed in all of the Am–Am pairs at 3.81 Å, none at 5.36 Å and none at 5.57 Å", "energy_meV_per_magnetic_atom": 7.6}]}, "ground_state": {"method": "r²SCAN", "program": "dft", "energy_above_hull_meV_per_atom": 0}, "notes_on_the_results": {"notes": ["By their coarse meshes of k-points, the list's energies can be several meV off.", "The magnetic order is undecided, since the lowest states are too close to rank with confidence. One of them has opposed spins and no net moment, and the values are for another.", "This is the lowest state found from 11 collinear starts. The list's distances and energies, per Am, are from rougher runs with fewer k-points, on the structure relaxed from parallel spins. With the full k-points, and relaxed only where that promised a gain, the best other state lies 0.8 meV per Am higher. The list leaves out further states, from +3.9 up."]}}